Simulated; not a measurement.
{"formula": "BaLa3Cr3TiO12", "space_group": "Pmmm", "property": "orbital make-up of the electronic states", "method": {"name": "r²SCAN+U (U = 1 eV on Cr and 1.4 eV on Ti), with Löwdin's projections of the states", "program": "our DFT code", "known_error": "In our tests on eleven compounds of Cr to Ni, VASP's U, which acts on other orbitals than our DFT code's, gave the d states 1 to 9 points more of the valence edge, in one made the lowest empty state another band's, and moved the d states' centre up by up to 0.4 eV and the anion's p down by up to 0.6 in the five where those were compared, while another choice of orbitals often changes a share by 10 to 60% of itself."}, "notes": ["Our DFT code projects the states on free atoms' orbitals, made orthogonal by Löwdin's method, and our own script averages over energy, so counts and shares are approximate.", "A shell's centre is the mean energy of the middle 80% of its filled states, over all its element's atoms, and its marks are the means around their 10% and 90% points. Its count includes its share of the bonds, so a formally empty shell has one too.", "What a shell has below the lowest energy that is counted, as in the 2s bands of N, O and F, is left out, so its count can be short.", "Energies are from the valence-band top, and states are counted down to −12 eV, or −17 for Ba 5p. A shell may have gaps between its marks, so its centre is a mean and needn't be a level. Weight in a distant band can pull a mark far out, and the centre too.", "The U lowers the filled states of the shell that it acts on and raises the empty ones, so these figures depend on its size.", "The shares of the highest filled and the lowest empty state are means over any states that are degenerate with them. Those within 0.3 eV can differ, since a flatter band nearby can outweigh that state.", "The rest of the states lies in shells that aren't named, such as most elements' outer s, or in no orbital, as between the atoms. Most metals' empty p shells aren't projected on, so their neighbours' counts and shares take in part of that weight.", "The empty d shell of Ba is projected on for the shares, and not for the counts.", "The d shells of Ba and La are wide enough to take in part of the neighbours' states, so their weight in the filled states can be too high.", "The f shell of La is empty in the free atom, so its count is mixed in from other states, and its weight in the filled states depends much on the projection.", "r²SCAN puts the empty f levels of La too low, so their share of the lowest empty states can be too high.", "These states are calculated without spin–orbit coupling, which would split Ba 5p.", "The remaining notes are on the crystal's structure and ground state.", "In our tests on oxides, the gap in r²SCAN with a U missed measured ones by 0.5 eV on average, and was about as often too wide as too narrow.", "r²SCAN+U can choose the wrong magnetic order, or give one to a crystal that really has none."], "structure": {"cell": {"a": 3.905, "b": 5.549, "c": 11.009}, "sites": [["Ba", "1a", 0, 0, 0], ["La", "1c", 0, 0, 0.5], ["La", "2r", 0, 0.5, 0.2565], ["Cr", "1h", 0.5, 0.5, 0.5], ["Cr", "2s", 0.5, 0, 0.2521], ["Ti", "1f", 0.5, 0.5, 0], ["O", "1e", 0, 0.5, 0], ["O", "1g", 0, 0.5, 0.5], ["O", "2q", 0, 0, 0.2608], ["O", "4v", 0.5, 0.2508, 0.376], ["O", "4v", 0.5, 0.2628, 0.1303]], "relaxed_in": "r²SCAN+U (U = 1 eV on Cr and 1.4 eV on Ti)", "starting_structure": "a calculated one from the Materials Project"}, "values": {"filled_shells": {"Ba 5p": {"electrons_per_atom": 5.9, "centre_eV": -11.39, "lower_mark_eV": -11.6, "upper_mark_eV": -9.2}, "La 5d": {"electrons_per_atom": 1.1, "centre_eV": -3.7, "lower_mark_eV": -5.3, "upper_mark_eV": -1.3}, "La 4f": {"electrons_per_atom": 0.2, "centre_eV": -2.63, "lower_mark_eV": -4.8, "upper_mark_eV": -0.8}, "Cr 3d": {"electrons_per_atom": 4.1, "centre_eV": -2.45, "lower_mark_eV": -5.0, "upper_mark_eV": -0.2}, "Ti 3d": {"electrons_per_atom": 1.9, "centre_eV": -4.43, "lower_mark_eV": -5.6, "upper_mark_eV": -2.4}, "O 2p": {"electrons_per_atom": 5.0, "centre_eV": -3.36, "lower_mark_eV": -5.2, "upper_mark_eV": -1.5}}, "shares_within_0.3_eV_of_the_valence_band_top_percent": {"Cr 3d": 59, "O 2p": 34, "La 5d": 3, "La 4f": 1, "the rest": 2}, "shares_within_0.3_eV_of_the_conduction_band_bottom_percent": {"Ti 3d": 74, "O 2p": 11, "Cr 3d": 4, "La 5d": 4, "La 4f": 4, "Ba 5d": 1, "the rest": 1}, "shares_of_the_highest_filled_state_percent": {"Cr 3d": 59, "O 2p": 35, "La 5d": 3, "La 4f": 1, "the rest": 2}, "shares_of_the_lowest_empty_state_percent": {"Ti 3d": 76, "O 2p": 11, "Cr 3d": 4, "La 5d": 4, "La 4f": 3, "Ba 5d": 1, "the rest": 1}}, "ground_state": {"method": "r²SCAN+U", "program": "our DFT code", "energy_above_hull_meV_per_atom": 26, "magnetic_order": "antiferromagnetic"}, "notes_on_the_results": {"notes": ["The highest energy at which Ba 5p holds most of the states is −11.12 eV, and the next band begins 4.80 eV above that."]}, "run_times": {"this_property": ["Our DFT code, r²SCAN+U single point with density of states, 2 runs (40 atoms, 80 k-points, 640-point k-mesh for the density of states, spin-polarised): 3.1 to 3.2 min each on 16 vCPUs (AMD EPYC).", "Of these, the runs added for the analysis of the shells (methods run: r²SCAN+U) used 50 vCPU-minutes.", "Of these, the runs added for the analysis of the band edges (methods run: r²SCAN+U) used 52 vCPU-minutes.", "A calculation may also rest on runs that weren't added for it."]}}